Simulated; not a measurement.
{"formula": "C7H3N2NaO6", "space_group": "P3_121", "property": "dielectric response", "method": {"name": "r²SCAN perturbation theory for the field, and r²SCAN+rVV10 finite displacements for the vibrations, at 0 K", "program": "dft"}, "notes": ["Harmonic stretches of bonds to H lie several per cent above the real ones.", "Any group that turns in the real crystal, and would add to the static permittivity, is held here in one orientation.", "The indices and the reflectance, at normal incidence, hold well below the gap and above the vibrations, and the polarisability is by Clausius and Mossotti's relation. A single permittivity is a mean over directions, and the single index and the reflectance follow from the mean electronic permittivity. The principal indices are listed lowest first, and the birefringence is their spread.", "Tensors have x along a and y in the plane of a and b, and a Born tensor is that of the atom at its site's listed position, with a row for each direction of the field. An element's sites are numbered in the structure's order.", "The listed frequencies are harmonic, at Γ and transverse, with each degenerate set given once. Stability away from Γ wasn't calculated.", "The static permittivity is for a cell that keeps its shape, so it leaves out any part from a piezoelectric strain.", "The remaining notes are on the crystal's structure and ground state.", "The gap in r²SCAN+rVV10 is typically 20 to 30% too narrow, by our tests."], "values": {"static_permittivity": 3.93, "electronic_permittivity": 2.8, "ionic_permittivity": 1.13, "refractive_index": 1.67, "principal_refractive_indices": [1.664, 1.664, 1.692], "birefringence": 0.028, "reflectance_below_the_gap": 0.063, "electronic_polarisability_Å3_per_formula_unit": 18.3, "static_permittivity_tensor": [[4.02, 0, 0], [0, 4.02, 0], [0, 0, 3.76]], "electronic_permittivity_tensor": [[2.77, 0, 0], [0, 2.77, 0], [0, 0, 2.86]], "born_charges_e": [{"site": "Na", "mean": 1.31, "tensor": [[1.3, 0, 0], [0, 1.44, -0.22], [0, 0.05, 1.17]]}, {"site": "C1", "mean": 1.86, "tensor": [[2.47, 0, 0], [0, 1.16, -1.09], [0, -0.91, 1.95]]}, {"site": "C2", "mean": -0.32, "tensor": [[-0.34, 0, 0], [0, -0.19, 0.44], [0, 0.35, -0.42]]}, {"site": "C3", "mean": 0.07, "tensor": [[-0.24, 0, 0], [0, 0.13, -0.34], [0, -0.15, 0.33]]}, {"site": "C4", "mean": -0.29, "tensor": [[-0.13, -0.04, -0.25], [-0.01, -0.36, -0.29], [-0.17, -0.3, -0.38]]}, {"site": "C5", "mean": 0.12, "tensor": [[0.02, 0.13, 0.05], [-0.03, 0.23, 0.03], [-0.08, 0.27, 0.1]]}, {"site": "O1", "mean": -1.46, "tensor": [[-1.65, 0.4, -0.78], [0.14, -1.21, 0.06], [-0.71, 0.24, -1.52]]}, {"site": "O2", "mean": -0.96, "tensor": [[-0.49, 0.14, -0.18], [0.32, -1.7, -0.16], [-0.07, -0.21, -0.69]]}, {"site": "O3", "mean": -0.85, "tensor": [[-0.62, 0.02, -0.67], [0.11, -0.69, -0.03], [-0.46, -0.06, -1.25]]}, {"site": "N", "mean": 1.63, "tensor": [[0.74, 0.01, 0.92], [-0.3, 2.22, 0.54], [0.62, 0.54, 1.91]]}, {"site": "H1", "mean": 0.31, "tensor": [[0.37, 0, 0], [0, 0.32, 0.1], [0, 0.08, 0.26]]}, {"site": "H2", "mean": 0.2, "tensor": [[0.22, -0.02, 0.05], [-0.01, 0.19, 0.04], [-0.01, -0.02, 0.2]]}], "infrared_active_frequencies_cm-1": [45, 47, 55, 68, 69, 87, 90, 94, 97, 111, 113, 127, 140, 160, 163, 174, 175, 187, 194, 196, 206, 209, 217, 274, 282, 331, 333, 352, 384, 389, 391, 461, 463, 465, 538, 540, 546, 622, 623, 650, 655, 722, 730, 731, 743, 744, 780, 798, 801, 830, 902, 904, 937, 939, 940, 952, 952, 971, 1021, 1101, 1101, 1105, 1205, 1245, 1248, 1340, 1346, 1363, 1400, 1412, 1413, 1445, 1447, 1470, 1545, 1549, 1555, 1602, 1611, 1641, 1643, 1651, 3216, 3217, 3217, 3245], "permittivity_that_each_adds": [0.01, 0.0, 0.0, 0.01, 0.0, 0.02, 0.04, 0.02, 0.0, 0.0, 0.01, 0.06, 0.02, 0.0, 0.13, 0.15, 0.01, 0.05, 0.03, 0.02, 0.0, 0.07, 0.09, 0.08, 0.01, 0.0, 0.0, 0.0, 0.02, 0.0, 0.0, 0.0, 0.0, 0.01, 0.0, 0.01, 0.01, 0.0, 0.0, 0.0, 0.0, 0.02, 0.01, 0.01, 0.01, 0.0, 0.0, 0.0, 0.0, 0.0, 0.0, 0.01, 0.0, 0.0, 0.0, 0.0, 0.0, 0.0, 0.0, 0.01, 0.01, 0.0, 0.0, 0.0, 0.0, 0.03, 0.02, 0.02, 0.02, 0.0, 0.0, 0.0, 0.0, 0.0, 0.01, 0.0, 0.02, 0.01, 0.0, 0.02, 0.01, 0.0, 0.0, 0.0, 0.0, 0.0], "other_optical_frequencies_cm-1": [49, 88, 109, 171, 184, 207, 225, 353, 385, 462, 547, 729, 779, 829, 938, 972, 1020, 1104, 1204, 1357, 1407, 1470, 1557, 1645, 3216, 3246], "highest_polar_longitudinal_frequency_cm-1": 3246}, "structure": {"cell": {"a": 10.642, "c": 6.269}, "sites": [["Na", "3a", 0.1285, 0, "1/3"], ["C", "3b", 0.2, 0, "5/6"], ["C", "3b", 0.3421, 0, "5/6"], ["C", "3b", 0.6066, 0, "5/6"], ["C", "6c", 0.0723, 0.574, 0.3212], ["C", "6c", 0.0732, 0.4443, 0.325], ["O", "6c", 0.0667, 0.1801, 0.316], ["O", "6c", 0.1664, 0.8034, 0.4636], ["O", "6c", 0.1914, 0.6442, 0.6445], ["N", "6c", 0.1491, 0.6813, 0.4882], ["H", "3b", 0.708, 0, "5/6"], ["H", "6c", 0.1307, 0.4228, 0.4488]], "relaxed_in": "r²SCAN+rVV10", "starting_structure": "a measured one from the Crystallography Open Database"}, "ground_state": {"method": "r²SCAN+rVV10", "program": "dft", "energy_above_hull_meV_per_atom": 509, "magnetic_order": "none"}, "notes_on_the_results": {"notes": ["Of the 1.13 that the ions add to the mean permittivity, 0.15 comes from the vibration at 174 cm⁻¹ (kinetic energy 69% O and 20% Na) and 0.13 from that at 163 cm⁻¹ (64% O, 22% C and 10% Na). The polar vibrations' mean frequency, weighted by what each adds and taken over inverse squares, is 186 cm⁻¹. That leaves out those under 90 cm⁻¹, which together add only 0.04.", "The lowest optical vibration's kinetic energy is 56% O, 19% C and 15% N, and the highest one's 92% H."], "on_the_method": {"known_error": "In our tests against measurements, in r²SCAN, electronic permittivities of main-group and closed-shell compounds were typically 4% too high (65 crystals), and static ones under 20 were 4% off (85, mostly measured at room temperature), but no tested crystal was molecular or hydrogen-bonded."}}, "run_times": {"this_property": ["r²SCAN+rVV10 finite-difference Γ-point phonons with their ground state (57 atoms, 36 k-points): 21 min on 16 vCPUs (Intel Xeon).", "r²SCAN DFPT permittivity and Born charges with their ground state (57 atoms, 36 k-points, further k-points of its own for the field's response): 30 s on 16 vCPUs (Intel Xeon).", "Together these used 5.7 vCPU-hours."]}}